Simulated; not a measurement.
{"formula": "InSn2Br5", "space_group": "I4/mcm", "property": "relaxed structure and formation energy", "method": {"name": "r²SCAN+rVV10", "program": "our DFT code", "known_error": "On compounds with a large volume per atom in our tests, it missed measured formation enthalpies by 0.06 eV per atom and volumes by 1.7% on average. Its competing phases and elements may have used one too. Put on one zero, their energies agreed within 0.13 meV per atom in nine of ten, but about one magnetic run in fifty ended in another state."}, "notes": ["A learned potential took the relaxation's first steps, and DFT finished it. No distortion of lower symmetry was looked for, except any that an order of spins or orbitals brings, so the crystal may be unstable against one.", "The values with spin–orbit coupling rest on a further run, with no atom moved. All the others leave it out. In our tests on six compounds, our DFT code and VASP differed by 0.01 eV per atom on average in the coupling's effect on the formation energy.", "The hull is built from a list of measured and predicted phases of these elements, in the same method. Most of those were relaxed by a learned potential and then loosely by DFT, which in a few left the potential's cell as it was.", "A label such as Br1 counts that element's sites, in the structure's order.", "The formation energy is relative to fcc In, grey Sn and solid Br₂.", "Our list of phases has no other structure of this formula, so none was compared.", "The gap of a halide in r²SCAN+rVV10 is typically 25 to 35% too narrow, by our tests."], "values": {"formation_energy_eV_per_atom": -0.815, "energy_above_hull_meV_per_atom": 0, "cohesive_energy_eV_per_atom": 2.94, "band_gap_eV": 2.35, "gap_is_direct": false, "least_direct_gap_eV": 2.43, "density_g_per_cm3": 5.12, "volume_Å3_per_atom": 30.45, "magnetic_order": "none", "formation_energy_with_spin_orbit_eV_per_atom": -0.804, "band_gap_with_spin_orbit_eV": 2.29, "least_direct_gap_with_spin_orbit_eV": 2.38, "dimensions_of_bonding": 3, "is_polar": false, "nearest_neighbours_Å": {"Sn–Br": 2.77, "In–Br": 3.48}, "neighbours": {"In": "10 Br (8 at 3.48 and 2 at 3.56 Å)", "Sn": "8 Br (2 at 2.77, 2 at 3.06 and 4 at 3.41 Å)", "Br1": "4 Sn at 3.06 Å and 2 In at 3.56 Å", "Br2": "3 Sn (1 at 2.77 and 2 at 3.41 Å) and 2 In at 3.48 Å"}, "lowest_mixture_of_other_formulas": [{"formula": "InBr3", "space_group": "C2/m", "share_of_atoms": 0.5, "formation_energy_eV_per_atom": -1.007, "structure_is_from": "the Materials Project"}, {"formula": "SnBr2", "space_group": "Pnma", "share_of_atoms": 0.375, "formation_energy_eV_per_atom": -0.832, "structure_is_from": "the Materials Project"}, {"formula": "Sn", "share_of_atoms": 0.125}], "energy_above_that_mixture_meV_per_atom": 0}, "structure": {"cell": {"a": 8.277, "c": 14.22}, "sites": [["In", "4a", 0, 0, 0.25], ["Sn", "8h", 0.1742, 0.6742, 0], ["Br", "4c", 0, 0, 0], ["Br", "16l", 0.1605, 0.6605, 0.3602]], "relaxed_in": "r²SCAN+rVV10", "before_relaxation": {"source": "a calculated one from the Materials Project", "space_group": "I4/mcm", "cell": {"a": 8.398, "c": 14.619}, "sites": [["In", "4a", 0, 0, 0.25], ["Sn", "8h", 0.1783, 0.6783, 0], ["Br", "4c", 0, 0, 0], ["Br", "16l", 0.1633, 0.6633, 0.363]]}}, "notes_on_the_results": {"notes": ["Through its 10 Br, In shares faces with 8 Sn, edges with 4 In, and corners with 2 In and 8 Sn. Through its 8 Br, Sn shares faces with 4 In and 5 Sn, and corners with 4 In and 2 Sn.", "The relaxed crystal is itself among the listed phases, one from the Materials Project, and the Materials Project or the COD lists a sample in its space group.", "No moments survive from a start with parallel spins.", "The band gap is indirect, from a point near k = (0.63, 0.37, 0.01) to the zone-boundary point k = (0, 0, 1). The least direct gap lies at Γ. Here k is in the reciprocal axes of the conventional cell."]}, "run_times": {"relaxation_and_ground_state": ["Our DFT code, r²SCAN+rVV10 single point, 2 runs (16 atoms, 16 k-points): 7 s and 8 s (spin-polarised) on 4 vCPUs.", "Our DFT code, r²SCAN+rVV10 relaxation, 2 runs (16 atoms): 14 s (75 k-points, 2 steps) and 21 s (16 k-points, 8 steps) on 4 vCPUs (Intel Xeon).", "Our DFT code, r²SCAN+rVV10 single point with band energies (16 atoms, 3×3×3 k-mesh, bands at 38 k-points): 7 s on 16 vCPUs (AMD EPYC).", "Our DFT code, r²SCAN+rVV10 single point with band energies (16 atoms, 3×3×3 k-mesh, bands at 26 k-points): 9 s on 4 vCPUs (AMD EPYC 9R45).", "Our DFT code, r²SCAN+rVV10 single point with band energies (16 atoms, 3×3×3 k-mesh, bands at 10 k-points): 3 s on one H100 GPU.", "Our DFT code, r²SCAN+rVV10+SOC single point with band energies (16 atoms, 16 k-points, bands at 10 k-points): 8 s on 16 vCPUs (AMD EPYC).", "Together these used 7.9 vCPU-minutes and 3 s of an H100."]}}